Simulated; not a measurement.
{"formula": "NaLiReF6", "space_group": "P-31c", "property": "band gap", "method": {"name": "HSE06, without phonons or spin–orbit coupling", "program": "dft", "known_error": "In our one test on a magnet of a 4d or 5d metal HSE06's gap was about 2 eV wider than the measured one, and in 44 magnetic insulators of 3d metals it missed by 0.7 eV on average."}, "notes": ["The least direct gap is taken within one spin.", "Excitations within a partly filled d shell can absorb light far below this gap.", "Spin–orbit coupling, which is left out, may change this gap.", "The remaining notes are on the crystal's structure and ground state.", "The magnetic orders were compared without spin–orbit coupling, which is strong on Re, and can change which is lowest.", "r²SCAN can choose the wrong magnetic order, or give one to a crystal that really has none."], "caution": "The crystal's structure or ground state is in some doubt; see the notes after the results.", "structure": {"cell": {"a": 5.23, "c": 9.679}, "sites": [["Na", "2b", 0, 0, 0], ["Li", "2c", "1/3", "2/3", 0.25], ["Re", "2d", "2/3", "1/3", 0.25], ["F", "12i", 0.0095, 0.3586, 0.6408]], "relaxed_in": "r²SCAN", "starting_structure": "a calculated one from the Alexandria database"}, "values": {"band_gap_eV": 4.18, "gap_type": "between opposite spins", "valence_top_at": "M", "conduction_bottom_at": "Γ", "least_direct_gap_eV": 5.94, "least_direct_gap_at": "Γ", "band_gap_with_spin_orbit_eV": null}, "ground_state": {"method": "r²SCAN", "program": "dft", "energy_above_hull_meV_per_atom": 11, "band_gap_eV": 2.69, "band_gap_with_spin_orbit_eV": 2.32, "magnetic_order": "ferromagnetic", "kind_of_order_is_decided_in_this_method": false}, "notes_on_the_results": {"notes": ["The valence top is in the majority spin, and the conduction bottom in the other.", "HSE06 with spin–orbit coupling isn't set up here for magnets. The change that the coupling makes in r²SCAN would leave a gap of 3.81 eV, but what it does to this partly filled shell there needn't hold in HSE06.", "The remaining notes are on the crystal's structure and ground state.", "The magnetic order is undecided, since the lowest states are too close to rank with confidence."]}, "run_times": {"this_property": ["HSE06 single point with band energies (18 atoms, 48 k-points, bands at 5 k-points, spin-polarised): 26 s on 16 vCPUs (AMD EPYC)."]}}